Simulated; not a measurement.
{"formula": "CuAsS2", "space_group": "Pnma", "property": "lattice thermal conductivity", "of": {"temperature_K": 600}, "method": {"name": "the phonons' Boltzmann equation with three-phonon, four-phonon and isotope scattering, and wave-like tunnelling between branches, on forces from r²SCAN+rVV10", "program": "The DFT code, phono3py 4.13 and FourPhonon 1.3, with our own scripts for the force constants", "known_error": "In our tests near 300 K, some in PBEsol, crystals that were too anharmonic for this method or had imaginary modes came out at 0.3 to 4 times the measured value."}, "notes": ["The crystal is taken as perfectly ordered, and any mixing of its elements on one kind of site, as in a solid solution, would usually lower the conductivity, and greatly if their masses differ widely.", "An element's sites are numbered in the order in which the structure lists them.", "Wavevectors q are in the reciprocal axes of the conventional cell.", "The remaining notes are on the crystal's structure and ground state.", "r²SCAN+rVV10 puts Cu's and Ag's filled d levels too high, so such a compound's gap is typically 0.6 to 1.1 eV too narrow, and can close."], "caution": "Some of these results are doubtful; see the notes after them.", "structure": {"cell": {"a": 5.885, "b": 3.595, "c": 14.305}, "sites": [["Cu", "4c", 0.2448, 0.25, 0.1765], ["As", "4c", 0.2477, 0.25, 0.9298], ["S", "4c", 0.1208, 0.25, 0.5969], ["S", "4c", 0.3635, 0.25, 0.3265]], "relaxed_in": "r²SCAN+rVV10", "starting_structure": "a calculated one from the Alexandria database"}, "values": {"conductivity_W_per_m_K": null}, "ground_state": {"method": "r²SCAN+rVV10", "program": "dft", "energy_above_hull_meV_per_atom": 47, "magnetic_order": "none"}, "notes_on_the_results": {"notes": ["The conductivity isn't settled, since at 600 K the calculated widths of its phonons are on average 9.3% of their frequencies, and we trust this perturbation theory only up to 8%. The fitted force constants give no imaginary phonon.", "The solution itself came to 1.47 W/(m K), as a mean over directions. That and the figures below may be far off, and count as no values. In our tests, crystals that were too anharmonic mostly came out at 0.4 to 0.9 times their measured conductivities, but CuI at 4 times. The force constants were fitted to the forces in 86 randomly displaced supercells, with Born charges found by perturbation theory with r²SCAN.", "By direction, the solution came to 1.66 W/(m K) along a, 1.86 along b and 0.90 along c. The lowest isn't settled, since much of it is tunnelling between modes, which this method overestimates across weakly bound layers or chains.", "The heat capacity is 2.14 MJ/(m³ K). In displacements as large as classical thermal motion's, the cubic forces are 30% of the harmonic ones. The strongest bonds set that figure, which says little of a loosely held atom. Over all the modes, most of which carry little heat, the phonons' widths are on average 9.3% of their frequencies. Four-phonon collisions make 16% of the scattering of those that carry the heat.", "Half of the heat is carried by phonons below 40 cm⁻¹, and nine tenths below 96, in a spectrum that reaches 386. Half is carried by free paths of over 18 nm, in modes that hold 0.58% of the heat capacity. Half is carried by phonons that are faster than 2.3 km/s, and half by those that live longer than 7.6 ps. These medians follow whichever modes still carry the heat, so more scattering can raise them.", "By frequency, in steps of 20 cm⁻¹ from zero, the shares of the heat are 11, 39, 24, 12, 4, 3 and 1%, with 5% above 140. By branch, counted from the lowest at each wavevector, the first 6 carry 21, 23, 18, 8, 7 and 3%, and the other 42 together 20%.", "These are the 8 modes with the largest shares of the heat on this mesh of 405 wavevectors, each with its number of equivalent wavevectors, its frequency, speed and lifetime, and their joint share: branch 3 at q = (1/9, 0, 0), ×2, 32 cm⁻¹, 4.9 km/s, 27 ps, 5.9%; branch 2 at q = (1/9, 1/15, 1/3), ×8, 34 cm⁻¹, 2.8 km/s, 15 ps, 3.7%; branch 3 at q = (0, 1/15, 0), ×2, 30 cm⁻¹, 4.6 km/s, 16 ps, 3.0%; branch 2 at q = (1/9, 1/15, 0), ×4, 28 cm⁻¹, 3.0 km/s, 18 ps, 2.7%; branch 1 at q = (0, 0, 1/3), ×2, 18 cm⁻¹, 2.2 km/s, 38 ps, 2.2%; branch 2 at q = (0, 1/15, 0), ×2, 17 cm⁻¹, 2.7 km/s, 34 ps, 2.2%; branch 2 at q = (0, 0, 1/3), ×2, 20 cm⁻¹, 2.3 km/s, 31 ps, 2.1%; branch 2 at q = (1/9, 0, 1/3), ×4, 26 cm⁻¹, 2.5 km/s, 17 ps, 2.0%. The modes nearest Γ also stand for the longer waves that the mesh misses, so their shares, and those of the lowest frequencies, depend on the mesh. The four-phonon rates are sampled at random, so the lifetime and share of a mode that is scattered mostly that way can be far off.", "It would be 16% higher without four-phonon scattering, the same with one isotope of each element, and the same by relaxation times, which treat every collision as resisting the flow. Tunnelling between modes gives 16% of it, or 0.23 W/(m K), which is left out of the shares of the heat above. Our own correction for the longest sound waves, which phono3py's mesh samples poorly, gives 14% of the conductivity. In grains of 100 nm, whose walls scatter every phonon, it is 1.18 W/(m K), or 80% as much. That includes 0.23 W/(m K) of tunnelling, which was calculated again with the walls' scattering added to the modes' widths. Of the heat in those grains, tunnelling aside, half is carried below 46 cm⁻¹ and nine tenths below 107, and the lowest three branches carry 54%. Tunnelling isn't calculated again for the mean values without four-phonon scattering and with one isotope of each element, but is held at 0.23 W/(m K).", "By the fitted force constants, the lowest optical mode at Γ is 41 cm⁻¹, moving the atoms mostly along a, with 46% of its kinetic energy on Cu, 33% on S (20% on S2 and 13% on S1) and 21% on As; and the lowest mode of the waves that double the cell, at q = (0, 0, 1/2), is 26 cm⁻¹, moving the atoms mostly along a, with 35% of its kinetic energy on As, 33% on Cu and 32% on S (17% on S2 and 15% on S1). Under 40 cm⁻¹ the fit can be off by tens of cm⁻¹, and can hide a weak instability. A mode can be low because its atoms are heavy, so these shares needn't show which atom is held most loosely.", "At 600 K its phonons are strongly damped. Heat then also shifts their frequencies, which is left out, and can change the value by a third or more.", "A separate calculation of its harmonic spectrum, by frozen waves, found no imaginary mode at its own wavevectors."]}, "run_times": {"this_property": ["Drawing of randomly displaced supercells: 2 s on 4 vCPUs (AMD EPYC).", "r²SCAN+rVV10 single point, 90 runs: from 17 s (48 atoms, 24 k-points) to 1.8 min (80 atoms, 36 k-points) on 16 vCPUs (AMD EPYC), summing to 67 min.", "r²SCAN DFPT permittivity and Born charges with their ground state (16 atoms, 140 k-points, further k-points of its own for the field's response): 96 s on 16 vCPUs (AMD EPYC).", "phono3py and FourPhonon, phonon Boltzmann transport with three-phonon scattering and randomly sampled four-phonon processes, after a fit of force constants to given forces (16 atoms, 405 three-phonon q-points): 3.2 min on 16 vCPUs (Intel Xeon).", "Together these used 19 vCPU-hours."]}}